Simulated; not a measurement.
{"formula": "Sc3Pt3Al8", "space_group": "C2/m", "property": "plasma frequency and Fermi velocity", "method": {"name": "r²SCAN", "program": "The DFT code and BoltzTraP2 26.3.1", "known_error": "In our tests on 28 metals, its plasma frequencies missed the measured ones by 13% in the median and were mostly too high, most of all in the magnets Fe and FeSn, at 1.7 and 2.6 times the measured."}, "notes": ["BoltzTraP2 interpolated the bands from 1840 irreducible k-points. The sums over the Fermi surface are at 300 K, without spin–orbit coupling. The plasma frequency is Drude's, unscreened. All electrons are taken to have one mean free path λ, which isn't calculated. Correlations that make electrons heavier are left out."], "structure": {"cell": {"a": 14.98, "b": 4.252, "c": 9.404, "beta": 127.99}, "sites": [["Sc", "2a", 0, 0, 0], ["Sc", "4i", 0.2808, 0, 0.284], ["Pt", "2c", 0, 0, 0.5], ["Pt", "4i", 0.364, 0, 0.0031], ["Al", "4i", 0.1456, 0, 0.4359], ["Al", "4i", 0.1548, 0, 0.8701], ["Al", "4i", 0.3615, 0, 0.7372], ["Al", "4i", 0.4967, 0, 0.341]], "relaxed_in": "r²SCAN", "starting_structure": "a calculated one from the Alexandria database"}, "values": {"plasma_frequency_eV": 3.18, "rms_fermi_velocity_1e5_m_per_s": 4.44, "resistivity_times_mean_free_path_1e-16_ohm_m2": 22.7, "lowest_plasma_frequency_eV": 2.63, "highest_plasma_frequency_eV": 3.79, "resistivity_times_mean_free_path_along_best_axis_1e-16_ohm_m2": 16.4, "resistivity_times_mean_free_path_along_worst_axis_1e-16_ohm_m2": 32.2}, "ground_state": {"method": "r²SCAN", "program": "dft", "energy_above_hull_meV_per_atom": 71, "magnetic_order": "none"}, "notes_on_the_results": {"notes": ["The plasma frequency is 3.79 eV along b, 2.99 at 17° from c and 2.63 at 17° from the normal to the bc plane, with a root mean square of 3.18. On their own k-mesh, these sums have 0.33 states per eV and atom at the Fermi level.", "The resistivity times λ is 16.4 × 10⁻¹⁶ Ω m² along b, 24.9 at 10° from [10−1] and 32.2 at 22° from [101], with a harmonic mean of 22.7."]}, "run_times": {"this_property": ["r²SCAN single point with band energies, 8 runs (14 atoms, 225 k-points): from 10 s (bands at 104 k-points) to 62 s (bands at 320 k-points) on 16 vCPUs, summing to 3.3 min.", "BoltzTraP2, band interpolation and Boltzmann transport, 4 runs (14 atoms, 6 bands): from 3 s (104 irreducible k-points) to 16 s (1,840 irreducible k-points) on 4 vCPUs (AMD EPYC), summing to 27 s.", "Together these used 54 vCPU-minutes."]}}